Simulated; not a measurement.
{"series": "Capture at the (+1/0) level of Mn_i in silicon, alone and with a neighbouring defect", "what_changes": "the neighbour", "about": "These values are gathered from the members' own records, and the series may have further members that aren't given here. A pair of members is compared in the methods that have both. The methods disagree on it if two put it in opposite orders, each by more than any stated margin, and it's otherwise too close to tell if one is within that margin. Signs are counted likewise. A percentage is null where the mean size is within the margin. Agreement between methods doesn't show that they're right.", "quantities": [{"quantity": "the level above the valence band, in eV", "methods_and_checks": ["DFT, in supercells of 120 to 224 sites, with the screened hybrid HSE06, r²SCAN with 1/ε∞ of exact exchange (DD-r²SCAN), the middle-range hybrid HISS and plain r²SCAN. Each has its own band edges and its own curves, along the line between the two charges' minima. A small v is a vacancy. HSE06's levels passed their lab check, missing 55 measured ones, mostly in Si, Ge and GaN, by 0.13 eV on average (10% of the gap), while HISS's and r²SCAN's failed it. HSE06's differences within a host missed by 0.14 eV, nearly their own mean size, its only three in oxides were about 0.4 eV too shallow, and no gate oxide or silicon nitride was checked."], "members": [{"member": "Mn_i", "note": "Its own record has further notes.", "HSE06": 0.97, "DD-r²SCAN": 0.82, "HISS": 1.35, "r²SCAN": 0.47}, {"member": "B_Si–Mn_i", "HSE06": 0.78, "DD-r²SCAN": 0.68, "HISS": 1.06}, {"member": "Ga_Si–Mn_i", "note": "Its own record has further notes.", "HSE06": 0.88, "DD-r²SCAN": 0.78, "HISS": 1.16, "r²SCAN": 0.47}, {"member": "Au_Si–Mn_i", "note": "Its own record has further notes.", "HSE06": 0.46, "DD-r²SCAN": 0.47, "HISS": 0.61}]}, {"quantity": "the mean of the two charges' relaxation energies, in eV", "methods_and_checks": ["DFT, in supercells of 120 to 224 sites, with the screened hybrid HSE06, r²SCAN with 1/ε∞ of exact exchange (DD-r²SCAN), the middle-range hybrid HISS and plain r²SCAN. Each has its own band edges and its own curves, along the line between the two charges' minima. A small v is a vacancy. These missed their lab check: 20 in HSE06, mostly in GaN, were too large by 0.17 eV on average (53% of their mean), as an offset and not a factor, though changes within a host were good to 28%."], "members": [{"member": "Mn_i", "note": "Its own record has further notes. HISS's rests on an extended curve.", "HSE06": 0.07, "DD-r²SCAN": 0.08, "HISS": 0.06, "r²SCAN": 0.07}, {"member": "B_Si–Mn_i", "HSE06": 0.08, "DD-r²SCAN": 0.08, "HISS": 0.09, "r²SCAN": 0.06}, {"member": "Ga_Si–Mn_i", "note": "Its own record has further notes.", "HSE06": 0.08, "DD-r²SCAN": 0.08, "HISS": 0.09, "r²SCAN": 0.06}, {"member": "Au_Si–Mn_i", "note": "Its own record has further notes.", "DD-r²SCAN": 0.09, "HISS": 0.11, "r²SCAN": 0.07}]}, {"quantity": "the classical barrier to capturing an electron, in eV, where the level is in the gap and the curves give one under 2.5", "methods_and_checks": ["DFT, in supercells of 120 to 224 sites, with the screened hybrid HSE06, r²SCAN with 1/ε∞ of exact exchange (DD-r²SCAN), the middle-range hybrid HISS and plain r²SCAN. Each has its own band edges and its own curves, along the line between the two charges' minima. A small v is a vacancy. These missed their lab check: half of 16 in HSE06 were 0.12 to 2.3 eV where the measured activation energy is under 0.09, so a high one doesn't show that the real capture is slow."], "members": [{"member": "Mn_i", "note": "Its own record has further notes. HSE06's, DD-r²SCAN's, HISS's and r²SCAN's rest on an extended curve.", "HSE06": 0.05, "HISS": 0.0}, {"member": "B_Si–Mn_i", "note": "HSE06's, DD-r²SCAN's and HISS's rest on an extended curve."}, {"member": "Ga_Si–Mn_i", "note": "Its own record has further notes. HSE06's, DD-r²SCAN's, HISS's and r²SCAN's rest on an extended curve."}, {"member": "Au_Si–Mn_i", "note": "Its own record has further notes. HSE06's, DD-r²SCAN's and HISS's rest on an extended curve."}]}, {"quantity": "the classical barrier to capturing a hole, in eV, where the level is in the gap and the curves give one under 2.5", "methods_and_checks": ["DFT, in supercells of 120 to 224 sites, with the screened hybrid HSE06, r²SCAN with 1/ε∞ of exact exchange (DD-r²SCAN), the middle-range hybrid HISS and plain r²SCAN. Each has its own band edges and its own curves, along the line between the two charges' minima. A small v is a vacancy. These missed their lab check: half of 16 in HSE06 were 0.12 to 2.3 eV where the measured activation energy is under 0.09, so a high one doesn't show that the real capture is slow."], "members": [{"member": "Mn_i", "note": "Its own record has further notes. HSE06's is over 2.5. DD-r²SCAN's and r²SCAN's rest on an extended curve."}, {"member": "B_Si–Mn_i"}, {"member": "Ga_Si–Mn_i", "note": "Its own record has further notes. HSE06's rests on an extended curve."}, {"member": "Au_Si–Mn_i", "note": "Its own record has further notes. HSE06's, DD-r²SCAN's and HISS's rest on an extended curve."}]}]}